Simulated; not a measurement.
{"formula": "V2CAs", "space_group": "P6_3/mmc", "property": "sound speeds, the Debye temperature, and rough estimates of the thermal conductivity", "method": {"name": "Christoffel's equation for sound, starting from the crystal as relaxed in vdW-DF-cx", "program": "VASP 6.6.1", "run_in": "vdW-DF-cx", "by_quantity": ["Debye temperature, longitudinal speed of sound, transverse speed of sound: vdW-DF-cx, from the elastic constants"], "in_general": "The elastic constants, from strained cells in the ground state's own method, give the speeds and the Debye temperature. Cahill's model gives the conductivity of a glass, and Slack's formula a rough one for the crystal, with no scattering calculated and the anharmonicity guessed from Poisson's ratio. In our test on 51 measured crystals, with r²SCAN's elastic constants, Slack's was typically off by a factor of 2.6, either way. The ground state's own program gives the stresses. Our own scripts fit the elastic constants to them, and apply the published formulas."}, "structure": {"cell": {"a": 3.081, "c": 11.288}, "sites": [["V", "4f", "1/3", "2/3", 0.5917], ["C", "2a", 0, 0, 0], ["As", "2c", "1/3", "2/3", 0.25]], "relaxed_in": "vdW-DF-cx", "starting_structure": "a calculated one from the Materials Project"}, "values": {"longitudinal_sound_speed_of_a_polycrystal_in_km/s": 7.55, "shear_sound_speed_of_a_polycrystal_in_km/s": 4.32, "Debye_mean_of_the_sound_speeds_in_km/s": 4.75, "highest_sound_speed_in_any_direction_in_km/s": 8.04, "lowest_sound_speed_in_any_direction_in_km/s": 3.56, "acoustic_impedance_of_a_polycrystal_in_MRayl": 51.0, "Debye_temperature_from_the_elastic_constants_in_K": 625, "least_lattice_thermal_conductivity_at_300_K_by_Cahill's_model_in_W/(m_K)": 1.36, "lattice_thermal_conductivity_at_300_K_by_Slack's_formula_in_W/(m_K)": null}, "notes_on_the_results": {"notes": ["Sound, from the elastic constants by VASP's vdW-DF-cx: in a polycrystal 7.55 km/s lengthwise and 4.32 in shear, from a bulk modulus of 218 GPa, a shear modulus of 126 GPa and a density of 6.76 g/cm³. Its acoustic impedance is 51.0 MRayl.", "The three waves' speeds in km/s are 7.17, 5.16 and 4.08 along a; 7.07, 5.16 and 5.16 along c. Over all directions they range from 3.56 to 8.04.", "Debye temperature: 625 K, from a mean speed of 4.75 km/s, which is over the single crystal's directions and weights the slowest waves most.", "Cahill's model gives 1.36 W/(m K) at 300 K for the conductivity that its lattice would have as a glass, which is roughly the least that it could have.", "In vdW-DF-cx it is a metal, whose electrons carry and scatter heat, so Slack's estimate is left out."]}, "run_times": {"this_calculation": ["The learned potential PET-OMat, finite-difference Hessian to precondition DFT's relaxation, 4 runs (8 atoms): 9 to 10 s each on 4 vCPUs (Intel Xeon), summing to 39 s.", "VASP, vdW-DF-cx relaxation in a fixed cell for the elastic constants, 4 runs (8 atoms, 2,904 k-points): from 5.8 min (2 steps) to 44 min (3 steps) on 16 vCPUs, summing to 88 min.", "Together these used 24 vCPU-hours."]}}